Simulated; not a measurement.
{"formula": "Zn2AuTe3", "space_group": "Cc", "property": "band gap", "method": {"name": "HSE06, without phonons or spin–orbit coupling, but for the values that name the coupling", "program": "dft", "known_error": "In our tests HSE06 closed several narrow gaps, of up to 0.3 eV, and an optical one of 0.75 eV. A zero can also be false where the real crystal has a lower symmetry."}, "notes": ["The calculation keeps the crystal's symmetry, so it could miss a gap that needs orbitals or charges to order, or atoms to pair."], "values": {"band_gap_eV": 0.0, "band_gap_with_spin_orbit_eV": 0.0}, "structure": {"cell": {"a": 7.51, "b": 13.023, "c": 7.396, "beta": 109.15}, "sites": [["Zn", "4a", 0, 0.0828, 0], ["Zn", "4a", 0.0014, 0.248, 0.5008], ["Au", "4a", 0.4974, 0.0817, 0.5021], ["Te", "4a", 0.3693, 0.0877, 0.1187], ["Te", "4a", 0.371, 0.2538, 0.6244], ["Te", "4a", 0.3795, 0.4175, 0.1252]], "relaxed_in": "r²SCAN+rVV10", "starting_structure": "a calculated one from the Alexandria database"}, "ground_state": {"method": "r²SCAN+rVV10", "program": "dft", "energy_above_hull_meV_per_atom": 99, "band_gap_eV": 0.0, "band_gap_with_spin_orbit_eV": 0.0, "magnetic_order": "none"}, "notes_on_the_results": {"notes": ["When HSE06 is made self-consistent with spin–orbit coupling, there is still no gap."]}, "run_times": {"this_property": ["HSE06 single point with band energies (12 atoms, 40 k-points, bands at 5 k-points): 59 s on 16 vCPUs (AMD EPYC).", "r²SCAN+SOC single point with band energies (12 atoms, 100 k-points, with a search for the band edges over many further k-points): 49 s on 16 vCPUs (AMD EPYC).", "HSE06+SOC single point with band energies (12 atoms, 40 k-points, bands at 1 k-point): 4.3 min on 32 vCPUs (AMD EPYC).", "r²SCAN single point (12 atoms, 3×3×3 k-mesh): 13 s on 4 vCPUs (AMD EPYC).", "r²SCAN single point (12 atoms, 288 k-points): 24 s on 16 vCPUs (AMD EPYC).", "r²SCAN single point with band energies (12 atoms, 135 k-points, bands at 211 k-points): 43 s on 16 vCPUs (AMD EPYC).", "Together these used 3.1 vCPU-hours."]}}